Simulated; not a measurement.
{"formula": "YAuPb", "space_group": "F-43m", "property": "Seebeck coefficient against doping and temperature", "of": {"carriers": "electrons"}, "method": {"name": "Boltzmann equation at a constant relaxation time, on r²SCAN's bands with spin–orbit coupling", "program": "The DFT code and BoltzTraP2 26.3.1", "known_error": "In our tests on six undoped semimetals at 300 K, it had the wrong sign in four, and missed the measured coefficients by 9 to 177 μV/K. In later tests with the DFT code on ScAs and WSi₂, whose bands overlap by over 1 eV, it had the right signs, and missed their small coefficients by up to 7 μV/K. Our only test on a doped crystal whose bands overlap by over 0.1 eV in r²SCAN was Cu₃SbSe₄, which is really a semiconductor, and there it missed measured coefficients by up to 340 μV/K."}, "notes": ["BoltzTraP2 interpolated the bands from 314 k-points that symmetry leaves distinct, and misses further points near the edges by about 1 meV.", "Each mass is that of one parabolic band with as many electrons and the same conductivity or Seebeck coefficient. Those are of the electrons alone, and count the undoped crystal's own among them.", "While one sign of carrier conducts, the coefficient depends on how the relaxation time changes with energy, and not on its length. The second set of values has scattering in proportion to the density of states, which in doped crystals missed measurements by more, nearly always falling short, and sometimes had the wrong sign. Among undoped semimetals it had the measured sign in CoSi, NbP, NbAs, TaAs and ScAs, but on r²SCAN's bands not in Fe₂VAl.", "Doping only moves the Fermi level in the static crystal's bands, which is crude at 10²¹ per cm³. Phonon drag and polarons are left out, and whether the crystal can be so doped or so heated isn't calculated."], "caution": "Some of these results are doubtful; see the notes after them.", "values": {"net_doping_per_cm3": [1e+18, 1e+19, 1e+20, 1e+21], "seebeck_coefficient_microvolt_per_K": {"300 K": [-28, -33, -64, -41], "600 K": [-39, -43, -79, -81], "900 K": [-49, -53, -83, -113]}, "seebeck_coefficient_with_scattering_by_density_of_states_microvolt_per_K": {"300 K": [54, 51, 6, -22], "600 K": [41, 39, 19, -42], "900 K": [30, 29, 17, -49]}, "conductivity_over_relaxation_time_1e18_per_ohm_m_s": {"300 K": [9.0, 9.1, 11, 60], "600 K": [13, 13, 15, 60], "900 K": [18, 18, 20, 61]}, "undoped_seebeck_coefficient_microvolt_per_K": {"300 K": -28, "600 K": -38, "900 K": -49}, "undoped_seebeck_coefficient_with_scattering_by_density_of_states_microvolt_per_K": {"300 K": 55, "600 K": 41, "900 K": 30}, "undoped_conductivity_over_relaxation_time_1e18_per_ohm_m_s": {"300 K": 9.0, "600 K": 13, "900 K": 18}, "undoped_carriers_of_each_sign_per_cm3": {"300 K": 6.7e+19, "600 K": 1e+20, "900 K": 1.5e+20}, "fermi_level_above_the_conduction_band_bottom_eV": {"300 K": [0.01, 0.02, 0.05, 0.25], "600 K": [0.0, 0.0, 0.03, 0.24], "900 K": [-0.02, -0.02, 0.01, 0.22]}, "conductivity_mass_in_electron_masses": {"300 K": [0.54, 0.54, 0.52, 0.47], "600 K": [0.5, 0.5, 0.49, 0.47], "900 K": [0.49, 0.49, 0.48, 0.48]}, "seebeck_mass_in_electron_masses": {"300 K": [1.6, 1.6, 1.6, 1.4], "600 K": [1.5, 1.5, 1.5, 1.4], "900 K": [1.5, 1.5, 1.5, 1.5]}, "highest_power_factor_over_relaxation_time_1e10_W_per_m_K2_s": {"300 K": 12, "600 K": 39, "900 K": 77}, "doping_at_that_power_factor_per_cm3": {"300 K": 5e+20, "600 K": 1e+21, "900 K": 1e+21}, "seebeck_coefficient_at_that_power_factor_microvolt_per_K": {"300 K": -62, "600 K": -81, "900 K": -113}, "with_a_coefficient_of_at_least_100_microvolt_per_K": {"highest_power_factor_over_relaxation_time_1e10_W_per_m_K2_s": {"600 K": 35}, "doping_at_that_power_factor_per_cm3": {"600 K": 6e+20}, "seebeck_coefficient_at_that_power_factor_microvolt_per_K": {"600 K": -100}}, "overlap_of_these_bands_eV": 0.12}, "structure": {"cell": {"a": 6.796}, "sites": [["Y", "4a", 0, 0, 0], ["Au", "4c", 0.25, 0.25, 0.25], ["Pb", "4b", 0.5, 0.5, 0.5]], "relaxed_in": "r²SCAN", "starting_structure": "a measured one from the Crystallography Open Database"}, "ground_state": {"method": "r²SCAN", "program": "dft", "energy_above_hull_meV_per_atom": 0, "magnetic_order": "none"}, "notes_on_the_results": {"notes": ["The undoped crystal's own electrons and holes change the coefficient by 10 μV/K or more up to 10²⁰ per cm³ at 300 K, up to 10²⁰ at 600 K and up to 10²⁰ at 900 K, and the second set's often at heavier doping and lower temperature too. Those values hang on the overlap, and on giving electrons and holes the same relaxation time. r²SCAN can close a real gap. HSE06 gives these bands no gap.", "The bands have an overlap of 0.12 eV, against a gap or overlap of under 0.05 eV without spin–orbit coupling. A narrow gap or an overlap can change much with the method, and these results with it.", "Within 0.3 eV of their bottom, the conduction bands have minima at a point near k = (0.99, 0.03, 0.03) (3 valleys, in one spin–orbit branch) and at Γ (one valley, 0.12 eV higher). Here k is in the reciprocal axes of the conventional cell. Valleys with a barrier of under 15 meV between them count as one. Where the coupling parts the spins, a valley that is named for a point may lie beside it.", "If the real crystal has a gap, even HSE06 may leave it too narrow or closed, since the structure was relaxed without one, which can move the bonds that set it.", "The undoped values hang on the overlap, and the coefficient above all on the assumption that electrons and holes have the same relaxation time. At 300, 600 and 900 K the two sets disagree even in its sign, so the bands alone don't settle it.", "The highest power factor is sought among the dopings of 10¹⁷ to 10²¹ per cm³ that give the coefficient the carriers' own sign, and leave the Fermi level within 0.5 eV of the overlap. At 600 and 900 K it is still rising at one of those limits. At 300 and 600 K its coefficient is under 100 μV/K in size, so the carriers' own conduction of heat would leave a poor thermoelectric.", "The remaining notes are on the crystal's structure and ground state.", "The ground state's bands, in r²SCAN, touch or overlap only slightly, and that functional can close a real gap.", "Spin–orbit coupling takes the ground state's density of states at the Fermi level from 0.03 to 0.07 per eV per atom."]}, "run_times": {"this_property": ["r²SCAN+SOC single point with band energies, 3 runs (3 atoms, 9×9×9 k-mesh): from 13 s (bands at 97 k-points) to 38 s (bands at 94 k-points) on 4 vCPUs, summing to 75 s.", "r²SCAN+SOC single point with band energies (3 atoms, 9×9×9 k-mesh, bands at 130 k-points): 17 s on 16 vCPUs (Intel Xeon).", "BoltzTraP2, band interpolation and Boltzmann transport (3 atoms, 10 bands, 314 irreducible k-points): 21 s on 4 vCPUs (AMD EPYC).", "BoltzTraP2, band interpolation and search for valleys (3 atoms, 10 bands, 314 irreducible k-points): 22 s on 4 vCPUs (AMD EPYC).", "Together these used 12 vCPU-minutes."]}}